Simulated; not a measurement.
{"formula": "SrAgSb2", "space_group": "P4/nmm", "property": "Bader charges", "method": {"name": "r²SCAN+rVV10, with Bader's analysis of the density", "program": "our DFT code", "known_error": "In our tests on over 100 crystals, our DFT code's and VASP's mean charges of an element differed by 0.01 e in the median, and by about 0.3 e at most, in perchlorates, where our DFT code's match a calculation with all the electrons."}, "notes": ["Sites are numbered by element in the order of the structure's list, and are given only where an element's atoms differ by 0.05 e or more.", "A Bader charge is not an oxidation state: in a salt it's usually smaller, and in an alloy it also counts how the atoms share the space.", "Our own script averages the atoms' charges, and gives any maximum of the density on a bond between two like atoms of a non-metal or metalloid to those atoms.", "Electrons between the atoms, as in an electride, count as an atom's unless the density has a maximum there.", "The values leave out spin–orbit coupling."], "structure": {"origin_choice": 2, "cell": {"a": 4.451, "c": 11.157}, "sites": [["Sr", "2c", 0.25, 0.25, 0.2566], ["Ag", "2a", 0.75, 0.25, 0], ["Sb", "2b", 0.75, 0.25, 0.5], ["Sb", "2c", 0.25, 0.25, 0.8456]], "relaxed_in": "r²SCAN+rVV10", "starting_structure": "a calculated one from the Alexandria database"}, "values": {"mean_charges_e": {"Sr": 1.38, "Ag": -0.19, "Sb": -0.6}, "charges_of_unlike_sites_e": {"Sb1": -0.52, "Sb2": -0.68}, "mean_basin_volumes_Å3": {"Sr": 19.6, "Ag": 21.0, "Sb": 34.9}}, "ground_state": {"method": "r²SCAN+rVV10", "program": "our DFT code", "energy_above_hull_meV_per_atom": 72, "magnetic_order": "none"}, "run_times": {"this_property": ["Our DFT code, r²SCAN+rVV10 single point with Bader charges (8 atoms, 384 k-points): 46 s on 4 vCPUs (Intel Xeon)."]}}